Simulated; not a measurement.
{"formula": "MgAu4Al", "space_group": "C2/m", "property": "surface energy and work function", "of": {"face": "(2 0 -1)", "terminations": ["half a plane of Au, with Mg at 0.23 Å beneath it as cut", "half a plane of Au, with Au at 1.96 Å and Al at 2.04 Å beneath it as cut"]}, "method": {"name": "r²SCAN on a slab", "program": "dft", "known_error": "In our r²SCAN tests, work functions were 0.2 eV too low on average and up to 0.7 (37 faces of 16 crystals), and five elements' mean surface energies within 21% of measurement; compounds' are untested."}, "notes": ["The surface stress is rough: in our test on one face of a metal, it went from 0.8 to 1.9 N/m with the mesh and the thickness.", "The cut leaves half of one plane on each side, and a face that ends in a whole plane can have very different values.", "The slab's two sides differ, so its energy and stress are their means, and any pair of numbers is in the order of the terminations.", "The slab is bare and stoichiometric. A learned potential (PET-OMat) chose its cut and starting positions, from which r²SCAN relaxed it, with its middle held. A reconstruction may have been missed, and no other thickness was tried.", "The values leave out spin–orbit coupling."], "structure": {"cell": {"a": 9.701, "b": 3.276, "c": 6.841, "beta": 110.85}, "sites": [["Mg", "2a", 0, 0, 0], ["Au", "4i", 0.3316, 0, 0.1819], ["Au", "4i", 0.3547, 0, 0.6596], ["Al", "2c", 0, 0, 0.5]], "relaxed_in": "r²SCAN", "starting_structure": "a guess, made by putting other elements into another crystal's structure, and relaxing or resizing it with learned potentials", "slab": {"atoms": 36, "thickness_A": 13.6, "surface_cell": {"a": 3.28, "b": 13.67, "gamma": 90.0}}}, "values": {"mean_surface_energy_J_per_m2": 1.18, "work_function_eV": [4.33, 4.69], "mean_tensile_surface_stress_averaged_over_directions_N_per_m": 1.3, "outer_atoms_move_out_from_slab_middle_A": [{"Au": -0.02}, {"Au": -0.41}]}, "ground_state": {"method": "r²SCAN", "program": "dft", "energy_above_hull_meV_per_atom": 7, "magnetic_order": "none"}, "notes_on_the_results": {"notes": ["The cut breaks 22.3 Au–Au (2.84 to 3.19 Å), 17.9 Mg–Au (2.79 to 3.01 Å) and 11.2 Au–Al (2.64 to 3.22 Å) bonds per nm², for the two new faces together.", "Another cut of this face gives 1.12 J/m², as the mean of its two sides."]}, "run_times": {"this_property": ["The learned potential PET-OMat, first guess at the structure, which DFT may not use (6 atoms): 9 s on 4 vCPUs (AMD EPYC).", "The learned potential PET-OMat, screening and relaxations of candidate slabs, 3 runs (at most 112 atoms): from 35 s (1 face) to 5.5 min (15 faces) on 16 vCPUs (AMD EPYC), summing to 6.9 min.", "r²SCAN relaxation in a fixed cell, 4 runs (cell with vacuum, 5 steps): from 85 s (30 atoms, 40 k-points) to 3.0 min (36 atoms, 33 k-points) on 16 vCPUs (Intel Xeon), summing to 7.3 min.", "r²SCAN single point, 8 runs: from 15 s (6 atoms, 2,156 k-points) to 2.1 min (36 atoms, 68 k-points, cell with vacuum) on 16 vCPUs, summing to 7.7 min.", "Together these used 5.8 vCPU-hours.", "These runs were for 4 cuts of its faces together."]}}